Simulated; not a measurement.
{"formula": "BaSnAsO", "space_group": "P6_3mc", "property": "optical response and colour of a metal", "method": {"name": "r²SCAN+rVV10", "program": "dft", "known_error": "In our tests on 21 metals, its reflectance near 633 nm missed the measured one by 4 percentage points in the median, but by 19 to 28 in copper, TiN and AuAl₂, and in an earlier test by 38 in VN."}, "notes": ["The spectrum is that of independent particles, without local fields or spin–orbit coupling. The free electrons' damping isn't calculated, but taken as 0.1 eV. The transitions between bands are smeared by 0.1 eV, and their lifetimes, which would smooth peaks and dips, are left out.", "A reflectance is a flat surface's at normal incidence, and the colour is that of its mirror reflection in daylight. They and ε are means over polarisations. The film is free-standing and has that mean ε, and the sunlight is AM1.5G. The sphere is far smaller than the wavelength, and a value for a range is a mean over photon energy. The dip is the lowest clear local minimum from 390 to 750 nm, and its place is only rough.", "The lowest plasmon is taken as the first energy at which ε₁ rises through zero with an ε₂ under 2, or under 5 if that zero is sharp. The strongest peak of energy loss can lie far higher."], "values": {"unscreened_plasma_energy_of_free_electrons_eV": 3.99, "least_unscreened_plasma_energy_over_polarisations_eV": 1.05, "polarisation_of_plasmon_and_onset": "across c", "lowest_plasmon_eV": 1.45, "interband_onset_eV": 1.74, "width_of_clear_window_above_plasmon_eV": 0.29, "reflectance_percent": {"450 nm": 28, "550 nm": 33, "633 nm": 30, "650 nm": 29}, "permittivity_at_633_nm": {"ε1": 8.8, "ε2": 5.8}, "dip_in_reflectance": {"wavelength_nm": 440, "reflectance_percent": 28}, "interband_ε2": {"0.5 eV": 0.07, "0.75 eV": 0.0, "1 eV": 0.0, "1.25 eV": 0.0, "1.5 eV": 0.0, "2 eV": 6.1, "3 eV": 5.8, "5 eV": 4.6}, "colour_CIELAB": {"L*": 63, "a*": -5, "b*": 4, "C*": 6}, "sunlight_absorbed_by_an_opaque_piece_percent": 61, "daylight_through_a_10_nm_film_percent": 48, "width_of_hyperbolic_range_eV": 0.94, "absorption_of_a_small_sphere_in_water_um2_per_um3": {"400 to 700 nm": 12, "700 to 1350 nm": 12}, "mean_interband_ε2_from_800_to_2500_nm": 0.0}, "structure": {"cell": {"a": 4.556, "c": 11.643}, "sites": [["Ba", "2b", "1/3", "2/3", 0], ["Sn", "2a", 0, 0, 0.2345], ["As", "2b", "1/3", "2/3", 0.2922], ["O", "2a", 0, 0, 0.0607]], "relaxed_in": "r²SCAN+rVV10", "starting_structure": "a calculated one from the Alexandria database"}, "ground_state": {"method": "r²SCAN+rVV10", "program": "dft", "energy_above_hull_meV_per_atom": 104, "magnetic_order": "none"}, "notes_on_the_results": {"notes": ["The free electrons' plasma energy is 3.99 eV (4.8 across c and 1.1 along c). The plasmon is given for light polarised across c, where the crystal conducts best. With the transitions between bands, the lowest plasmon lies at 1.45 eV, where that polarisation's ε₁ rises through zero and ε₂, with the free electrons' part, is 0.77. By axis, the lowest plasmons are: 1.45 eV across c and 0.41 eV along c.", "Up to 8 eV, the mean ε₂ of the transitions between bands has local peaks of 8.1 at 2.3 eV, 8.7 at 3.3 eV, 11 at 4.2 eV and 8.1 at 6.0 eV. For light polarised across c, the ε₂ of the transitions between bands first reaches 1 at 1.74 eV. It stays under 1 from the plasmon up to 1.74 eV, which is a clear window of 0.29 eV.", "At 633 nm, by axis, ε is 9.6 + 8.3i across c and 7.1 + 0.66i along c. Depending on the polarisation, it reflects 34% across c and 21% along c, a contrast of 14 points by the unrounded values.", "Between 0.5 and 5 eV, a small sphere of it in water absorbs with its most prominent peak at 1.30 eV, where its cross-section for each volume is 87 μm² per μm³ and ε is −3.4 + 1.1i for the polarisation that absorbs most. The sphere's plasmon needs ε₁ near −3.5 and a small ε₂.", "From 0.46 eV to 1.40 eV the crystal is hyperbolic: ε₁ is negative for one polarisation and positive for another, and in both larger in size than ε₂. The loss matters least at 0.89 eV, where ε is −20 + 3.3i across c and 4.8 + 0.15i along c. Its lower end is set by the positive ε₁, and just beyond it ε is 0.88 + 1.2i along c. Its upper end is set by the negative ε₁, and just beyond it ε is −0.81 + 0.83i across c."]}, "run_times": {"this_property": ["r²SCAN+rVV10 single point with independent-particle optics (8 atoms, 400 k-points, 114 bands, k·p interpolation between the k-points): 78 s on 4 vCPUs (AMD EPYC)."]}}